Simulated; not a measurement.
{"material": "amorphous Ho₀.₇Si₀.₃O₁.₄₁N₀.₁₆ on Ge", "family": "amorphous insulators on silicon, germanium and other cubic channels", "design": {"channel": "Ge", "host": "Ho", "guest": "Si", "share": 0.3, "nitrogen": 0.1}, "what": "one cell of amorphous Ho₀.₇Si₀.₃O₁.₄₁N₀.₁₆", "formula": "Ho28N6O57Si12", "method": "Quenched from the melt with the learned potential PET-MAD, which also gave the vibrations, and relaxed with its cell in r²SCAN (our DFT code). The gap with vibrations is from one snapshot, so its difference from the gap at rest is noisy. A gap is at Γ. It passes over one filled level for every 20 anions, and up to as many empty ones that are spread over fewer than ten atoms. The optical permittivity is from r²SCAN in VASP.", "check_against_measurements": {"summary": "This method failed its check, against internal photoemission from one group on 12 channels and photoemission from seven groups on silicon. Between channels, a change in the insulator's conduction edge over the channel's valence edge was 0.68 eV off (root mean square), where 0.5 was allowed and predicting no change gives 0.70. A change of insulator was 0.69 eV off for electrons, against 0.64, and 0.87 for holes, against 0.92. Without silica, both were about twice as far off as predicting no change. Against internal photoemission, the conduction edges of insulators other than silica lay 0.5 eV too low on silicon, on average, and 0.5 eV too high on germanium. Barriers for holes were 0.7 eV too high on average, and Al₂O₃'s and HfO₂'s on silicon 0.9 to 2.3 eV too high. Nine of the alloy channels weren't compared, SiGe among them. The channel's gap, which the barrier for electrons subtracts, is unchecked, as are the density, the permittivity and the bonds.", "properties": {}}, "known_limit": "Where our DFT code holds a lanthanide's 4f shell in the core, it uses pslibrary's PAW files with an added f projector. That projector was set by agreement with VASP, so a repeat in VASP isn't wholly independent.", "caveats": ["The learned potential treated Ho as Y. DFT has Ho with its 4f shell in the core, so the edges leave out any 4f levels.", "By our own rule, a cell is partly crystallised if its cations' strongest Bragg peak is over half a perfect crystal's. Glassy ones have 0.15 to 0.4 of it, and some lie between.", "The hybrid's gaps of these glasses can miss those of real films by about 2 eV either way. Silica's is 9.9 eV against a measured 8.9 (Afanas'ev and Stesmans, 2000)."], "quench_ps": 13.8, "partly_crystallised": false, "density_g_cm3": 6.503, "optical_permittivity_zz": 3.315, "gap_ev": {"r2scan": 3.822, "hse06": 4.706, "dielectric_dependent_pbe0": 5.871, "dielectric_dependent_pbe0_with_vibrations": 5.85}, "cations": {"Ho": {"anions_around": 6.214, "median_bond_angstrom": 2.288}, "Si": {"anions_around": 4.0, "median_bond_angstrom": 1.644}}, "largest_force_left_ev_angstrom": 0.042, "structure_from_learned_potential": {"lattice_angstrom": [[11.563, 0.0, 0.0], [0.0, 11.563, 0.0], [0.0, 0.0, 11.563]], "sites_fractional": [["O", 0.1725, 0.7502, 0.0008], ["Ho", 0.8074, 0.5868, 0.479], ["Ho", 0.077, 0.1547, 0.5648], ["Ho", 0.9816, 0.6246, 0.7299], ["O", 0.6438, 0.2433, 0.222], ["O", 0.0185, 0.4215, 0.8028], ["O", 0.6798, 0.6663, 0.6039], ["Ho", 0.4978, 0.0623, 0.5155], ["Ho", 0.9694, 0.881, 0.0329], ["Si", 0.7692, 0.6936, 0.918], ["O", 0.6948, 0.0199, 0.1375], ["O", 0.9888, 0.0643, 0.1454], ["Ho", 0.161, 0.0677, 0.8356], ["Ho", 0.6253, 0.2367, 0.8739], ["O", 0.2198, 0.3842, 0.8934], ["O", 0.1652, 0.6488, 0.7977], ["O", 0.8328, 0.9997, 0.957], ["O", 0.1097, 0.9909, 0.6665], ["Ho", 0.6807, 0.2525, 0.4234], ["O", 0.1581, 0.9754, 0.0323], ["Ho", 0.2819, 0.8983, 0.6343], ["Ho", 0.6254, 0.5035, 0.6836], ["O", 0.0725, 0.3153, 0.2387], ["O", 0.8419, 0.7303, 0.0358], ["N", 0.8229, 0.5914, 0.833], ["Si", 0.1452, 0.3665, 0.7711], ["O", 0.4693, 0.8884, 0.5841], ["Si", 0.7667, 0.0908, 0.6468], ["O", 0.3705, 0.0747, 0.6858], ["Ho", 0.3282, 0.5871, 0.7107], ["N", 0.033, 0.7733, 0.1902], ["O", 0.504, 0.6071, 0.7972], ["Ho", 0.3415, 0.8675, 0.0084], ["N", 0.011, 0.8211, 0.8454], ["O", 0.7351, 0.8107, 0.8454], ["O", 0.4228, 0.6157, 0.34], ["O", 0.291, 0.3885, 0.1325], ["Ho", 0.2588, 0.2709, 0.2953], ["O", 0.2014, 0.4493, 0.6635], ["O", 0.1499, 0.6603, 0.3991], ["N", 0.5655, 0.0525, 0.8439], ["Si", 0.8631, 0.1215, 0.8987], ["Ho", 0.533, 0.0439, 0.2281], ["O", 0.8061, 0.2263, 0.9792], ["Si", 0.2547, 0.0228, 0.3744], ["O", 0.2818, 0.7573, 0.1909], ["Ho", 0.3187, 0.7543, 0.3926], ["O", 0.423, 0.2052, 0.1893], ["O", 0.2846, 0.3989, 0.4301], ["Ho", 0.8568, 0.4177, 0.8958], ["O", 0.9572, 0.5312, 0.5737], ["N", 0.1664, 0.2337, 0.7149], ["Si", 0.4348, 0.1012, 0.8097], ["O", 0.2495, 0.8626, 0.8244], ["O", 0.4868, 0.923, 0.0949], ["O", 0.9964, 0.1352, 0.8773], ["O", 0.7386, 0.9537, 0.6513], ["O", 0.3393, 0.0792, 0.9152], ["O", 0.6266, 0.0692, 0.3872], ["Ho", 0.3366, 0.2887, 0.6026], ["O", 0.8575, 0.6989, 0.3434], ["O", 0.9375, 0.4743, 0.3351], ["O", 0.3019, 0.7168, 0.5849], ["O", 0.8585, 0.2519, 0.3238], ["O", 0.4851, 0.2607, 0.4703], ["Ho", 0.8145, 0.1506, 0.1615], ["Ho", 0.3654, 0.5597, 0.1676], ["Ho", 0.9327, 0.9092, 0.6921], ["Si", 0.1553, 0.7163, 0.1415], ["O", 0.3868, 0.9713, 0.3549], ["O", 0.5323, 0.3136, 0.0289], ["Ho", 0.6394, 0.931, 0.9738], ["Si", 0.1264, 0.0798, 0.122], ["O", 0.4973, 0.8128, 0.8785], ["Ho", 0.4775, 0.459, 0.429], ["O", 0.2016, 0.0683, 0.2456], ["Ho", 0.6105, 0.8195, 0.6914], ["O", 0.7021, 0.3769, 0.7914], ["O", 0.7891, 0.1408, 0.7799], ["Ho", 0.115, 0.4932, 0.4798], ["Si", 0.9701, 0.3368, 0.335], ["O", 0.1557, 0.5749, 0.1429], ["Ho", 0.1095, 0.4029, 0.067], ["N", 0.2532, 0.1387, 0.4618], ["O", 0.6644, 0.1681, 0.5962], ["O", 0.1838, 0.9098, 0.4261], ["O", 0.9576, 0.7698, 0.5815], ["O", 0.5007, 0.4225, 0.2357], ["O", 0.1701, 0.1988, 0.0603], ["Si", 0.5283, 0.3029, 0.17], ["O", 0.8948, 0.0931, 0.5886], ["O", 0.9307, 0.4632, 0.0641], ["O", 0.444, 0.461, 0.6201], ["Ho", 0.9131, 0.6167, 0.1826], ["Ho", 0.3434, 0.267, 0.9891], ["Ho", 0.0193, 0.7889, 0.3947], ["O", 0.6692, 0.4435, 0.4851], ["O", 0.41, 0.6521, 0.0073], ["O", 0.039, 0.3106, 0.4561], ["Si", 0.5141, 0.6781, 0.9187], ["O", 0.4391, 0.2479, 0.8071], ["O", 0.6399, 0.6577, 0.9786], ["Si", 0.1443, 0.7715, 0.8619]]}, "structure_after_r2scan": {"lattice_angstrom": [[11.531, 0.0, 0.015], [0.0, 11.687, 0.236], [0.015, 0.236, 11.28]], "sites_fractional": [["O", 0.191, 0.7507, 0.9945], ["Ho", 0.8102, 0.5733, 0.4677], ["Ho", 0.0768, 0.1626, 0.5662], ["Ho", 0.9848, 0.6397, 0.7223], ["O", 0.6414, 0.2447, 0.2234], ["O", 0.0239, 0.412, 0.8288], ["O", 0.6914, 0.6609, 0.5877], ["Ho", 0.505, 0.0638, 0.5258], ["Ho", 0.9645, 0.8856, 0.0284], ["Si", 0.7639, 0.6898, 0.9225], ["O", 0.6907, 0.0219, 0.1454], ["O", 0.9846, 0.0644, 0.147], ["Ho", 0.1658, 0.0675, 0.8324], ["Ho", 0.6269, 0.2357, 0.8715], ["O", 0.234, 0.393, 0.8878], ["O", 0.1674, 0.6607, 0.7892], ["O", 0.8178, 0.9929, 0.9601], ["O", 0.1159, 0.9974, 0.6606], ["Ho", 0.6793, 0.2543, 0.4248], ["O", 0.1526, 0.9779, 0.0302], ["Ho", 0.2886, 0.9014, 0.6273], ["Ho", 0.6217, 0.5066, 0.6757], ["O", 0.068, 0.3162, 0.2312], ["O", 0.8346, 0.7328, 0.0402], ["N", 0.8321, 0.6023, 0.8327], ["Si", 0.1481, 0.3705, 0.7737], ["O", 0.48, 0.8933, 0.6014], ["Si", 0.7675, 0.0902, 0.649], ["O", 0.3682, 0.0777, 0.6887], ["Ho", 0.3313, 0.589, 0.719], ["N", 0.0391, 0.7751, 0.1826], ["O", 0.5184, 0.6414, 0.7749], ["Ho", 0.3367, 0.8874, 0.0161], ["N", 0.0145, 0.8249, 0.8473], ["O", 0.7113, 0.8046, 0.8545], ["O", 0.4153, 0.6081, 0.3363], ["O", 0.2825, 0.3859, 0.1313], ["Ho", 0.2511, 0.2718, 0.2964], ["O", 0.1946, 0.4608, 0.6642], ["O", 0.1504, 0.6586, 0.4004], ["N", 0.5631, 0.0518, 0.8541], ["Si", 0.8586, 0.1132, 0.9007], ["Ho", 0.5315, 0.0536, 0.2362], ["O", 0.8138, 0.2205, 0.9811], ["Si", 0.2536, 0.0241, 0.3752], ["O", 0.2877, 0.75, 0.1852], ["Ho", 0.3174, 0.7474, 0.3889], ["O", 0.4186, 0.2103, 0.1924], ["O", 0.2834, 0.3941, 0.4326], ["Ho", 0.8518, 0.4272, 0.8983], ["O", 0.9581, 0.5356, 0.5743], ["N", 0.1669, 0.2401, 0.7174], ["Si", 0.4349, 0.1016, 0.8143], ["O", 0.2531, 0.8734, 0.8189], ["O", 0.4778, 0.9361, 0.1121], ["O", 0.9904, 0.0993, 0.8667], ["O", 0.7473, 0.9531, 0.6561], ["O", 0.3378, 0.0825, 0.9227], ["O", 0.6334, 0.073, 0.394], ["Ho", 0.3407, 0.2861, 0.6077], ["O", 0.8656, 0.6966, 0.3402], ["O", 0.932, 0.4738, 0.3312], ["O", 0.3131, 0.7208, 0.5855], ["O", 0.8566, 0.2537, 0.326], ["O", 0.4839, 0.2587, 0.4737], ["Ho", 0.8118, 0.1482, 0.1685], ["Ho", 0.3601, 0.5508, 0.1591], ["Ho", 0.9448, 0.9205, 0.6902], ["Si", 0.1593, 0.7149, 0.1351], ["O", 0.3897, 0.9787, 0.3686], ["O", 0.5322, 0.3105, 0.0238], ["Ho", 0.6294, 0.9263, 0.9874], ["Si", 0.1218, 0.0822, 0.1175], ["O", 0.483, 0.7947, 0.9344], ["Ho", 0.4731, 0.4552, 0.4269], ["O", 0.2039, 0.0705, 0.2397], ["Ho", 0.6255, 0.8051, 0.6801], ["O", 0.6985, 0.3844, 0.7922], ["O", 0.7846, 0.1444, 0.7811], ["Ho", 0.1161, 0.4909, 0.4823], ["Si", 0.9677, 0.339, 0.3304], ["O", 0.1489, 0.5746, 0.1367], ["Ho", 0.1053, 0.4055, 0.0534], ["N", 0.2439, 0.1378, 0.4606], ["O", 0.661, 0.1663, 0.601], ["O", 0.1863, 0.9054, 0.4217], ["O", 0.9696, 0.7823, 0.5833], ["O", 0.4983, 0.4226, 0.231], ["O", 0.1609, 0.2008, 0.0463], ["Si", 0.5259, 0.3045, 0.1681], ["O", 0.8945, 0.102, 0.5867], ["O", 0.9263, 0.4641, 0.0665], ["O", 0.441, 0.4619, 0.6245], ["Ho", 0.9222, 0.6172, 0.1778], ["Ho", 0.3419, 0.2694, 0.9879], ["Ho", 0.0216, 0.7871, 0.3911], ["O", 0.6638, 0.4404, 0.4842], ["O", 0.4133, 0.581, 0.9765], ["O", 0.0399, 0.3169, 0.4543], ["Si", 0.5146, 0.661, 0.9208], ["O", 0.4412, 0.2467, 0.8027], ["O", 0.6414, 0.6278, 0.9783], ["Si", 0.1503, 0.7787, 0.8576]]}, "run_times": ["r²SCAN and HSE06 on the channel's crystal in our DFT code (8 atoms): 44 s on 16 vCPUs (Intel Xeon).", "melt, quench and vibrations of the glass with PET-MAD, 6 runs (103 atoms): 984 to 1,941 s each on 4 vCPUs (AMD EPYC, Intel Xeon).", "r²SCAN relaxation of the glass in our DFT code, 6 runs (103 atoms): 131 to 362 s each on 16 vCPUs (AMD EPYC, Intel Xeon).", "levels of the glass in our DFT code, once with HSE06 and twice with dielectric-dependent PBE0, 6 runs (103 atoms): 192 to 350 s each on 16 vCPUs (AMD EPYC, Intel Xeon).", "melt and quench of the insulator on the channel with PET-MAD, 10 runs (232 atoms): 513 to 1,157 s each on 16 vCPUs (AMD EPYC, Intel Xeon).", "r²SCAN relaxation of the stack in our DFT code, 10 runs (232 atoms): 349 to 1,801 s each on 16 vCPUs (AMD EPYC, Intel Xeon)."]}